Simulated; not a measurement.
{"subject": "A step of wet etching: the B–F bond of [B(OH)F₂–F]⁻, attacked in water by H₃O⁺ (hydrolysis), with 3 further water molecules", "context": "The molecule can be a dissolved product of etching. The etchant is met in acid baths. Clusters and etchants are crossed systematically, so this needn't be a workable etch, and one step's rate isn't a film's etch rate.", "cluster_smiles": "O[B-:1](F)(F)[F:2]", "etchant_smiles": "[OH3+:3]", "numbered_atoms": "1 is the centre, 2 leaves it, and 3 or an atom like it attacks. Protons on N, O, S and halogens are free to move, so the names are of the starting forms.", "total_charge": 0, "method": {"search": "A learned potential (OrbMol-v2), with a correction for the solvent that we fitted to DFT, searched at random for the complexes, intermediates and saddles, with protons passing directly or by way of the other molecules. It kept only paths on which the named etchant breaks the named bond, though a water may bind the centre too, and which leave the cluster's other bonds whole. So an attack by another of the molecules, on another bond or on a capping group may be faster. Most of that search ran on a quicker network that we taught to copy the potential, which then refined the lowest. All structures are closed shells, so no path by way of radicals, or of the solid's own electrons and holes, was searched.", "structures_and_vibrations": "B3LYP-D4 in PySCF, in a C-PCM continuum of water with SMD's radii (but at least 2 Å for metals), then converged the lowest candidates, followed each saddle downhill to both its ends by relaxations in short steps, and gave the vibrations, by differences of its forces. Its basis is def2-SVP on H to F, and def2-TZVP on heavier atoms without the main groups' f functions, with diffuse functions on N, chalcogens and halogens. Every structure, vibration and energy here is from DFT or beyond. ", "energies": "Final energies are single points by PySCF, in the def2-TZVPD basis with density fitting, in SMD's continuum of water at 25 °C, with SMD18's radii for Br and I and at least 2 Å for each metal. Elements past Kr have def2's scalar-relativistic core potentials, and there is no other relativity, no spin–orbit coupling and no counterpoise correction. The second continuum is C-PCM, with 1.2 times the van der Waals radii (1.32 Å for H, and at least 2.4 Å for metals) and no surface tensions. The values in a vacuum are on the same structures. There most ions with two or more negative charges don't bind their last electrons, which only the basis holds in. CCSD(T) is a composite estimate of its basis limit in a vacuum, with ωB97M-V's solvation energy added: Hartree–Fock in quadruple zeta, MP2's correlation extrapolated from triple and quadruple zeta (both by PySCF), and Psi4's DLPNO-CCSD(T) less its local MP2 in triple zeta, with its normal cut-offs, but for a tight one on pairs and looser ones on triples. The bases are jun-cc-pV(n+d)Z for H, B to F and Al to Cl, cc-pwCVnZ for the d block, and aug-cc-pwCVnZ less its highest diffuse shell for the heavier p block, with core potentials from Cu on. The d block's outer cores and the heavier p block's d shells are correlated, and other cores are frozen. On 14 small reactions of ours, the local approximation was 0.014 eV (0.6% of their mean size) from canonical CCSD(T) on average, and at most 0.04 eV (3%), and bound every complex a little too weakly.", "charges_and_bond_orders": "Charges, Wiberg's bond orders (both in intrinsic atomic orbitals) and frontier levels are ωB97M-V's in SMD. Atoms are numbered by their lines in that point's own structure, and angles are in degrees.", "free_energies": "A free energy adds to each method's energy the zero-point and thermal terms of a rigid rotor and harmonic oscillator, with Grimme's free-rotor entropy for soft modes, at 1 mol/L. Each state is the lowest arrangement that was found for it, with no symmetry number or entropy of conformers, so values are for one bond. Changes of conformer and of hydrogen bonds, the moves of protons away from an intermediate's centre or within the reactants' and products' complexes, and a metal's uptake of water are all taken to be fast.", "barriers_and_rates": "The barrier is the largest rise in free energy along the path, from the separate reactants, their complex, or any intermediate that is reached before that rise's top. B3LYP-D4, with estimated thermal terms, judges which minima off the path are so reached. But where such a minimum seemed deep enough to raise the barrier, and its way in lay within about 30 kJ/mol of that top, ωB97M-V at 25 °C settles it for all methods. Every method's barrier is along the path that is lowest by ωB97M-V, which needn't be its own lowest. Rates are Eyring's, with no tunnelling or recrossing. The continuum is that of pure water at 25 °C at every temperature, which is a rough stand-in for a hot or concentrated bath, and its own entropy is counted in the energy. Bringing molecules together costs a gas's entropy here, so a barrier from the separate reactants probably grows too fast with temperature, by roughly 15 kJ/mol in 100 K, and these rates give no reliable activation energy."}, "known_errors": "These calculations missed their check against measurements, in every method. On 31 measured rates of molecules in water, ωB97M-V's barriers are 13 kJ/mol (17%) off on average, which is over a hundredfold in rate. It orders 49 of 53 clearly different pairs of molecules' rates rightly, but its differences are about as far off as the measured ones are large. Against 19 etch rates of Si, Ge and their compounds, each taken as one site's barrier, it's 27 kJ/mol (30%) off, and orders only 16 of 21 clear pairs rightly, so it doesn't predict selectivities. Its 22 activation energies are 30 kJ/mol (51%) too low on average. No molecule tested an oxidation, fluoride's attack on Si, or any bond of Si or Ge but Si–O, and nothing tested HfO₂, ZrO₂, a low-k film or any III–V compound but AlN. For four reactions of fluoroborates, ωB97M-V's barriers are 16 kJ/mol (17%) off on average. Water's own path also runs in such a bath, so a barrier above water's doesn't mean that this etchant slows the step. In our own tests, three new searches in place of the one, with an earlier and less thorough way of following them up, moved 102 barriers by 4 kJ/mol (6%) on average, 13 of them by over 10, and by at most 26. Converging and vibrating the structures again in a triple-zeta basis on every atom moved 21 smaller cases' barriers by 1.2 kJ/mol (1.4%) on average, and by at most 4. The forces leave out the grid's response. Adding it, on a finer grid, moved 34 structures' free energies by 0.3 kJ/mol on average (0.4% of a typical barrier), and by at most 3.", "separate_reactants": {"about": "The zero of every level is the cluster alone at 1 mol/L, and the etchant together with its waters at 1 mol/L, each in the continuum.", "cluster": {"centre": "B2", "centre's_charge": 1.08, "centre's_neighbours": [{"atoms": "B2–F5", "group": "F, which leaves", "length_ang": 1.42, "bond_order": 0.69, "charge": -0.54, "hydrogen_bonds_accepted": 0}, {"atoms": "B2–O1", "group": "OH", "length_ang": 1.436, "bond_order": 0.83, "charge": -0.84, "hydrogen_bonds_accepted": 0, "angle_from_the_leaving_atom": 109}, {"atoms": "B2–F3", "group": "F", "length_ang": 1.431, "bond_order": 0.69, "charge": -0.55, "hydrogen_bonds_accepted": 0, "angle_from_the_leaving_atom": 108}, {"atoms": "B2–F4", "group": "F", "length_ang": 1.43, "bond_order": 0.69, "charge": -0.55, "hydrogen_bonds_accepted": 0, "angle_from_the_leaving_atom": 108}], "highest_filled_eV": -10.934, "lowest_empty_eV": 0.802}, "etchant_with_its_waters": {"molecules": "H₃O⁺ + 3 H₂O", "highest_filled_eV": -12.24, "imaginary_modes_counted_as_real_per_cm": ["30i"]}}, "mechanism": "dissociative: the bond breaks before the new group binds", "lowest_path_found": [{"point": "the reactants' complex", "molecules": "BH₂OF₃ + 4 H₂O", "free_energy_at_25_C_kJ_per_mol": {"ωB97M-V": 10.9, "PBE0-D3(BJ)": 7.4, "r²SCAN-D4": 4.2, "LC-ωPBE-D3(BJ)": 16.9, "CCSD(T)": 8.6, "ωB97M-V in C-PCM": -2.0}, "energy_without_thermal_terms_by_ωB97M-V_kJ_per_mol": -52.9, "centre": "B2", "centre's_charge": 1.11, "centre's_neighbours": [{"atoms": "B2–F5", "group": "F, which leaves", "length_ang": 1.419, "bond_order": 0.7, "charge": -0.5, "hydrogen_bonds_accepted": 1}, {"atoms": "B2–O1", "group": "OH₂", "length_ang": 1.496, "bond_order": 0.66, "charge": -0.65, "hydrogen_bonds_accepted": 0, "angle_from_the_leaving_atom": 110}, {"atoms": "B2–F3", "group": "F", "length_ang": 1.395, "bond_order": 0.74, "charge": -0.51, "hydrogen_bonds_accepted": 0, "angle_from_the_leaving_atom": 110}, {"atoms": "B2–F4", "group": "F", "length_ang": 1.394, "bond_order": 0.75, "charge": -0.51, "hydrogen_bonds_accepted": 0, "angle_from_the_leaving_atom": 109}]}, {"point": "saddle 1", "what": "Between the two ends of its descents, B2–F5 breaks and H16 moves from O8 to F5.", "unstable_mode_per_cm": "167i", "that_mode_mostly_changes": ["B2–F5", "O8–H16"], "free_energy_at_25_C_kJ_per_mol": {"ωB97M-V": 71.4, "PBE0-D3(BJ)": 70.2, "r²SCAN-D4": 62.9, "LC-ωPBE-D3(BJ)": 82.6, "CCSD(T)": 72.6, "ωB97M-V in C-PCM": 58.9}, "energy_without_thermal_terms_by_ωB97M-V_kJ_per_mol": 14.6, "centre": "B2", "centre's_charge": 1.1, "centre's_neighbours": [{"atoms": "B2–F5", "group": "FH, which leaves", "length_ang": 2.143, "bond_order": 0.18, "charge": -0.55, "hydrogen_bonds_accepted": 0}, {"atoms": "B2–O1", "group": "OH", "length_ang": 1.344, "bond_order": 1.05, "charge": -0.78, "hydrogen_bonds_accepted": 0, "angle_from_the_leaving_atom": 101}, {"atoms": "B2–F3", "group": "F", "length_ang": 1.351, "bond_order": 0.82, "charge": -0.46, "hydrogen_bonds_accepted": 0, "angle_from_the_leaving_atom": 93}, {"atoms": "B2–F4", "group": "F", "length_ang": 1.356, "bond_order": 0.81, "charge": -0.46, "hydrogen_bonds_accepted": 0, "angle_from_the_leaving_atom": 93}], "other_changing_bonds": [{"atoms": "F5–H16", "length_ang": 1.09, "bond_order": 0.46}, {"atoms": "O8–H16", "length_ang": 1.273, "bond_order": 0.36}]}, {"point": "intermediate 1", "what": "an intermediate with the bond broken and nothing in its place", "molecules": "BHOF₂ + HF + 4 H₂O", "free_energy_at_25_C_kJ_per_mol": {"ωB97M-V": 69.4, "PBE0-D3(BJ)": 67.8, "r²SCAN-D4": 63.6, "LC-ωPBE-D3(BJ)": 79.9, "CCSD(T)": 67.1, "ωB97M-V in C-PCM": 55.2}, "energy_without_thermal_terms_by_ωB97M-V_kJ_per_mol": 14.1, "centre": "B2", "centre's_charge": 1.12, "centre's_neighbours": [{"atoms": "B2–F5", "group": "FH, which leaves", "length_ang": 2.514, "bond_order": 0.09, "charge": -0.56, "hydrogen_bonds_accepted": 0}, {"atoms": "B2–O1", "group": "OH", "length_ang": 1.334, "bond_order": 1.08, "charge": -0.77, "hydrogen_bonds_accepted": 0, "angle_from_the_leaving_atom": 98}, {"atoms": "B2–F3", "group": "F", "length_ang": 1.344, "bond_order": 0.84, "charge": -0.45, "hydrogen_bonds_accepted": 0, "angle_from_the_leaving_atom": 89}, {"atoms": "B2–F4", "group": "F", "length_ang": 1.346, "bond_order": 0.83, "charge": -0.46, "hydrogen_bonds_accepted": 0, "angle_from_the_leaving_atom": 89}]}, {"point": "held point 1", "what": "No lower saddle was found for this part, in which B2–O8 forms. In its place this is the structure relaxed with B2–O8 held apart, from which DFT falls to the bonded side when it's let go.", "force_left_on_that_bond_eV_per_ang": 0.03, "free_energy_at_25_C_kJ_per_mol": {"ωB97M-V": 72.7, "PBE0-D3(BJ)": 68.0, "r²SCAN-D4": 65.7, "LC-ωPBE-D3(BJ)": 80.4, "CCSD(T)": 71.5, "ωB97M-V in C-PCM": 56.5}, "energy_without_thermal_terms_by_ωB97M-V_kJ_per_mol": 20.0, "centre": "B2", "centre's_charge": 1.14, "centre's_neighbours": [{"atoms": "B2–F5", "group": "FH, which leaves", "length_ang": 4.961, "bond_order": 0, "charge": -0.57, "hydrogen_bonds_accepted": 1}, {"atoms": "B2–O1", "group": "OH", "length_ang": 1.33, "bond_order": 1.1, "charge": -0.76, "hydrogen_bonds_accepted": 0, "angle_from_the_leaving_atom": 33}, {"atoms": "B2–F3", "group": "F", "length_ang": 1.342, "bond_order": 0.85, "charge": -0.45, "hydrogen_bonds_accepted": 0, "angle_from_the_leaving_atom": 106}, {"atoms": "B2–F4", "group": "F", "length_ang": 1.342, "bond_order": 0.85, "charge": -0.45, "hydrogen_bonds_accepted": 0, "angle_from_the_leaving_atom": 130}, {"atoms": "B2–O8", "group": "OH₂", "length_ang": 3.099, "bond_order": 0.03, "charge": -0.76, "hydrogen_bonds_accepted": 1, "angle_from_the_leaving_atom": 56}]}, {"point": "the products' complex", "molecules": "BH₃O₂F₂ + HF + 3 H₂O", "free_energy_at_25_C_kJ_per_mol": {"ωB97M-V": 32.5, "PBE0-D3(BJ)": 27.4, "r²SCAN-D4": 24.2, "LC-ωPBE-D3(BJ)": 35.6, "CCSD(T)": 32.3, "ωB97M-V in C-PCM": 21.1}, "energy_without_thermal_terms_by_ωB97M-V_kJ_per_mol": -29.2, "centre": "B2", "centre's_charge": 1.06, "centre's_neighbours": [{"atoms": "B2–F5", "group": "FH, which leaves", "length_ang": 3.314, "bond_order": 0, "charge": -0.58, "hydrogen_bonds_accepted": 1}, {"atoms": "B2–O1", "group": "OH", "length_ang": 1.449, "bond_order": 0.77, "charge": -0.73, "hydrogen_bonds_accepted": 1}, {"atoms": "B2–F3", "group": "F", "length_ang": 1.402, "bond_order": 0.74, "charge": -0.51, "hydrogen_bonds_accepted": 0}, {"atoms": "B2–F4", "group": "F", "length_ang": 1.399, "bond_order": 0.74, "charge": -0.51, "hydrogen_bonds_accepted": 0}, {"atoms": "B2–O8", "group": "OH₂", "length_ang": 1.527, "bond_order": 0.62, "charge": -0.64, "hydrogen_bonds_accepted": 0}]}], "barrier": {"at_25_C_kJ_per_mol": {"ωB97M-V": 72.7, "PBE0-D3(BJ)": 70.2, "r²SCAN-D4": 65.7, "LC-ωPBE-D3(BJ)": 82.6, "CCSD(T)": 72.6, "ωB97M-V in C-PCM": 60.9}, "range_over_the_methods_kJ_per_mol": 21.7, "that_range_as_percent_of_ωB97M-V's_barrier": 30, "by_ωB97M-V_it_runs": "from the separate reactants to held point 1", "its_parts_by_ωB97M-V_kJ_per_mol": {"energy_in_a_vacuum": -458.1, "the_continuum": 478.1, "zero_point_energy": 3.0, "thermal_enthalpy": -0.4, "minus_T_times_entropy": 50.2}, "the_same_rise_by_the_structures'_B3LYP-D4_kJ_per_mol": 65.2}, "rates": [{"celsius": 25, "barrier_by_ωB97M-V_kJ_per_mol": 72.7, "log10_of_the_rate_per_second_with_1_mol_per_L_of_etchant": {"ωB97M-V": 0.1, "PBE0-D3(BJ)": 0.5, "r²SCAN-D4": 1.3, "LC-ωPBE-D3(BJ)": -1.7, "CCSD(T)": 0.1, "ωB97M-V in C-PCM": 2.1}, "log10_of_the_dilute_rate_constant_from_the_separate_reactants_by_ωB97M-V_L_per_mol_s": 0.1}, {"celsius": 80, "barrier_by_ωB97M-V_kJ_per_mol": 82.2, "log10_of_the_rate_per_second_with_1_mol_per_L_of_etchant": {"ωB97M-V": 0.7, "PBE0-D3(BJ)": 1.0, "r²SCAN-D4": 1.7, "LC-ωPBE-D3(BJ)": -0.8, "CCSD(T)": 0.7, "ωB97M-V in C-PCM": 2.7}}, {"celsius": 160, "barrier_by_ωB97M-V_kJ_per_mol": 96.0, "log10_of_the_rate_per_second_with_1_mol_per_L_of_etchant": {"ωB97M-V": 1.4, "PBE0-D3(BJ)": 1.6, "r²SCAN-D4": 2.2, "LC-ωPBE-D3(BJ)": 0.1, "CCSD(T)": 1.3, "ωB97M-V in C-PCM": 2.9}}], "net_reaction": {"about": "That bond's reaction with the neutral reagent, between separate molecules in the continuum with no explicit water, each at 1 mol/L but for water, which is pure. Against eight measured equilibria, ωB97M-V's net reactions are 28 kJ/mol (109%) too favourable for the four in which HF replaces a borate's OH, and 6 (47%) off on average for the rest. Against the NBS tables (Wagman et al., J. Phys. Chem. Ref. Data 11, Suppl. 2, 1982), ωB97M-V in SMD hydrates a lone HF 14 kJ/mol (43%) too weakly, and a water 4 kJ/mol (16%) too strongly, which by itself makes the side with HF too high.", "smiles": "O + O[B-](F)(F)F >> F + O[B-](O)(F)F", "free_energy_at_25_C_kJ_per_mol": {"ωB97M-V": 51.0, "PBE0-D3(BJ)": 51.0, "r²SCAN-D4": 53.7, "LC-ωPBE-D3(BJ)": 50.6, "CCSD(T)": 51.4, "ωB97M-V in C-PCM": 53.0}, "energy_without_thermal_terms_by_ωB97M-V_kJ_per_mol": 58.6}, "other_saddles_or_held_points": {"about": "These are the structures' own B3LYP-D4 energies, with no thermal terms, above the reactants' complex. None is on the paths above.", "list": [{"between": ["the products' complex", "an intermediate with the bond broken and nothing in its place"], "is_a_saddle": false, "energy_kJ_per_mol": 68.4, "changing_bonds_ang": ["B–O 3.10"]}, {"between": ["intermediate 1", "an intermediate with the bond broken and nothing in its place"], "is_a_saddle": true, "energy_kJ_per_mol": 78.1, "changing_bonds_ang": ["F–H 1.39", "O–H 1.22", "O–H 1.05", "O–H 1.20"]}, {"between": ["the reactants' complex", "an intermediate with the bond broken and nothing in its place"], "is_a_saddle": true, "energy_kJ_per_mol": 94.9, "changing_bonds_ang": ["B–F 2.53"]}]}, "starts_in_the_search": 9397, "doubts": ["Some of these results are doubtful; see the notes after them."], "series": ["B⁻–F, with OH or F on the centre, in which what changes is the number of F groups on the centre", "[B(OH)F₂–F]⁻ with each etchant"], "structures_ang": {"the separate cluster": ["O -0.280 -0.860 -0.732", "B -0.067 0.294 0.095", "F -0.224 0.002 1.487", "F 1.243 0.845 -0.067", "F -1.015 1.289 -0.262", "H 0.344 -1.569 -0.522"], "the reactants' complex": ["O 1.394 0.833 -0.120", "B 1.215 1.386 1.258", "F 1.070 2.770 1.151", "F 2.337 1.040 2.010", "F 0.056 0.832 1.859", "O 1.627 -1.687 -0.227", "O -0.555 1.331 -1.713", "O -0.952 -2.430 -0.477", "O -2.040 0.028 0.175", "H 1.518 -0.198 -0.168", "H -1.481 0.337 0.915", "H 2.110 -1.976 -1.016", "H 0.697 -2.029 -0.336", "H 0.647 1.084 -0.779", "H -0.759 2.276 -1.796", "H -1.223 -3.095 0.174", "H -1.431 -1.607 -0.220", "H -2.958 0.153 0.461", "H -1.274 0.953 -1.151"], "saddle 1": ["O -0.748 -0.079 1.996", "B 0.301 0.725 2.244", "F 0.247 1.561 3.304", "F 1.544 0.476 1.763", "F -0.062 2.297 0.834", "O 1.832 -0.627 -0.983", "O -0.482 -1.793 -0.062", "O 0.027 1.396 -1.348", "O -2.109 -0.213 -1.636", "H -0.624 -0.738 1.263", "H 2.357 -0.408 -0.195", "H 2.467 -0.944 -1.645", "H 0.738 0.708 -1.319", "H 0.399 -1.564 -0.443", "H -0.469 -2.747 0.111", "H -0.030 1.892 -0.177", "H -0.815 0.879 -1.499", "H -2.884 0.084 -1.135", "H -1.689 -0.905 -1.075"], "intermediate 1": ["O -0.835 -0.097 2.018", "B 0.210 0.643 2.392", "F 0.083 1.529 3.393", "F 1.459 0.458 1.925", "F -0.091 2.517 0.743", "O 1.864 -0.681 -1.075", "O -0.420 -1.767 -0.008", "O 0.069 1.411 -1.394", "O -2.093 -0.243 -1.607", "H -0.661 -0.755 1.286", "H 2.581 -0.543 -0.436", "H 2.292 -1.047 -1.866", "H 0.775 0.726 -1.321", "H 0.453 -1.526 -0.402", "H -0.390 -2.719 0.170", "H -0.024 2.052 -0.169", "H -0.766 0.889 -1.521", "H -2.856 0.063 -1.092", "H -1.650 -0.910 -1.036"], "held point 1": ["O 0.168 -1.267 -1.462", "B -0.590 -0.526 -2.265", "F -0.311 0.743 -2.603", "F -1.695 -1.047 -2.820", "F 1.282 -1.144 2.288", "O -1.051 -1.370 1.769", "O 0.439 2.257 0.256", "O -1.812 0.708 0.302", "O 2.020 -0.005 -0.049", "H 0.924 -0.793 -1.010", "H 2.960 -0.045 -0.282", "H -1.357 -0.591 1.213", "H -1.191 -2.157 1.218", "H 1.101 1.546 0.099", "H 0.489 2.825 -0.528", "H -1.043 1.334 0.276", "H -2.541 1.209 0.699", "H 1.933 -0.428 0.835", "H 0.276 -1.249 2.063"], "the products' complex": ["O 1.411 -0.221 -0.166", "B 0.636 -1.434 0.006", "F 0.808 -1.981 1.286", "F 0.979 -2.347 -0.996", "F 1.228 0.870 -2.301", "O 0.862 1.627 1.798", "O -1.335 -0.115 -2.454", "O -0.862 -1.175 -0.139", "O -1.655 0.520 1.620", "H 1.327 0.409 -1.382", "H 1.366 1.551 2.625", "H -1.102 -0.790 -1.053", "H 0.947 2.558 1.533", "H -1.450 -0.773 -3.158", "H -0.456 0.291 -2.617", "H -1.225 -0.532 0.574", "H 1.261 0.442 0.550", "H -0.804 0.981 1.817", "H -1.936 0.120 2.458"]}, "notes_on_the_results": {"doubts": ["The highest point of the climb is held point 1, and no saddle, so the barrier is only a rough one."]}, "run_times": ["search by a learned potential (OrbMol-v2) plus a model of solvation, 2 runs (13 to 19 atoms): 310 to 1,099 s each on 16 vCPUs (AMD EPYC).", "convergence of saddles, with the descents to their ends, by B3LYP-D4 in C-PCM water, in PySCF, 6 runs (19 atoms): 383 to 672 s each on 4 vCPUs (Intel Xeon).", "relaxation of the lowest candidates by B3LYP-D4 in C-PCM water, in PySCF, 9 runs (2 to 19 atoms): 12 to 317 s each on 4 vCPUs (AMD EPYC, Intel Xeon).", "vibrations by B3LYP-D4 in C-PCM water, in PySCF, 5 runs (19 atoms): 199 to 356 s each on 16 vCPUs (AMD EPYC, Intel Xeon).", "def2-TZVPD single points in PySCF, in four functionals in SMD water, and in ωB97M-V also in C-PCM and a vacuum, 13 runs (2 to 19 atoms): 11 to 440 s each on 4 vCPUs (AMD EPYC, Intel Xeon).", "search by a learned potential (OrbMol-v2) plus a model of solvation, 4 runs (2 to 7 atoms): 10 to 44 s each on 4 vCPUs (AMD EPYC).", "vibrations by B3LYP-D4 in C-PCM water, in PySCF, 5 runs (2 to 13 atoms): 7 to 149 s each on 4 vCPUs (AMD EPYC, Intel Xeon)."]}